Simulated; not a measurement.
{"formula": "Ta5Nb5Si6", "space_group": "Cm", "property": "plasma frequency and Fermi velocity", "method": {"name": "r²SCAN", "program": "The DFT code and BoltzTraP2 26.3.1", "known_error": "In our tests on 28 metals, its plasma frequencies missed the measured ones by 13% in the median and were mostly too high, most of all in the magnets Fe and FeSn, at 1.7 and 2.6 times the measured."}, "notes": ["BoltzTraP2 interpolated the bands from 4858 irreducible k-points. The sums over the Fermi surface are at 300 K, without spin–orbit coupling. The plasma frequency is Drude's, unscreened. All electrons are taken to have one mean free path λ, which isn't calculated. Correlations that make electrons heavier are left out."], "values": {"plasma_frequency_eV": 2.62, "rms_fermi_velocity_1e5_m_per_s": 2.95, "resistivity_times_mean_free_path_1e-16_ohm_m2": 23.7, "lowest_plasma_frequency_eV": 2.55, "highest_plasma_frequency_eV": 2.7, "resistivity_times_mean_free_path_along_best_axis_1e-16_ohm_m2": 21.0, "resistivity_times_mean_free_path_along_worst_axis_1e-16_ohm_m2": 28.2}, "structure": {"cell": {"a": 14.124, "b": 5.094, "c": 9.992, "beta": 134.93}, "sites": [["Ta", "2a", 0, 0, 0], ["Ta", "2a", 0.1503, 0, 0.5908], ["Ta", "2a", 0.5001, 0, 0.4406], ["Ta", "4b", 0.0751, 0.2499, 0.7949], ["Nb", "2a", 0.2945, 0, 0.4388], ["Nb", "2a", 0.3559, 0, 0], ["Nb", "2a", 0.6503, 0, 0.1504], ["Nb", "2a", 0.7943, 0, 0.5908], ["Nb", "2a", 0.856, 0, 0.152], ["Si", "2a", 0.2397, 0, 0.1241], ["Si", "2a", 0.4102, 0, 0.7948], ["Si", "2a", 0.74, 0, 0.7956], ["Si", "2a", 0.911, 0, 0.467], ["Si", "4b", 0.0752, 0.25, 0.2955]], "relaxed_in": "r²SCAN", "starting_structure": "a calculated one from the Alexandria database"}, "ground_state": {"method": "r²SCAN", "program": "dft", "energy_above_hull_meV_per_atom": 54, "magnetic_order": "none"}, "notes_on_the_results": {"notes": ["The plasma frequency is 2.70 eV at 12° from a, 2.60 along b and 2.55 at 12° from the normal to the ab plane, with a root mean square of 2.62. On their own k-mesh, these sums have 0.48 states per eV and atom at the Fermi level.", "The resistivity times λ is 21.0 × 10⁻¹⁶ Ω m² at 20° from c, 23.1 at 20° from the normal to the bc plane and 28.2 along b, with a harmonic mean of 23.7."]}, "run_times": {"this_property": ["r²SCAN single point with band energies, 13 runs (16 atoms, 160 k-points): from 18 s (bands at 94 k-points) to 87 s (bands at 1,214 k-points) on 16 vCPUs (AMD EPYC), summing to 12 min.", "BoltzTraP2, band interpolation and Boltzmann transport, 4 runs (16 atoms, 9 bands): from 4 s (94 irreducible k-points) to 13 s (1,700 irreducible k-points) on 4 vCPUs (Intel Xeon), summing to 25 s.", "BoltzTraP2, band interpolation and Boltzmann transport (16 atoms, 9 bands, 4,858 irreducible k-points): 55 s on 32 vCPUs (Intel Xeon).", "Together these used 3.8 vCPU-hours."]}}